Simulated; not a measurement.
{"formula": "LaNi2Ir", "space_group": "R-3m", "property": "Mössbauer parameters", "of": {"nucleus": "193Ir"}, "method": {"name": "r²SCAN", "program": "dft", "known_error": "These runs use's own PAW data, which differ from the ground state's."}, "notes": ["Spin–orbit coupling is left out, which can move the gradients at and beside Ir. In our tests it moved some heavy elements' by next to nothing, and Bi's in Bi₂Se₃ by over half."], "structure": {"cell": {"a": 4.217, "c": 14.286}, "sites": [["La", "3a", 0, 0, 0], ["Ni", "6c", 0, 0, 0.1878], ["Ir", "3b", 0, 0, 0.5]], "relaxed_in": "r²SCAN", "starting_structure": "a calculated one from the Alexandria database"}, "values": {"sites": {"Ir": {"isomer_shift_mm_per_s": 1.5, "quadrupole_splitting_mm_per_s": 2.64, "Vzz_1e21_V_per_m2": 17.1, "asymmetry": 0, "Vzz_axis": "along c"}}}, "ground_state": {"method": "r²SCAN", "program": "dft", "energy_above_hull_meV_per_atom": 46, "magnetic_order": "none"}, "notes_on_the_results": {"notes": ["The parameters are for atoms at rest. Velocities are for the γ ray of 73 keV. The splitting has the sign of eQVzz, for the ground level's tabulated quadrupole moment Q of +751 mb (Stone, IAEA, INDC(NDS)-0833, 2021).", "By Löwdin's projections in the DFT code, Ir's d orbitals hold 8.11 electrons, and dxy + dx²−y² − (dxz + dyz)/2 − dz² is −0.45, with z along the axis of Vzz. These counts move charge from anions to cations, so they compare only between sites with like neighbours, and to about 0.03 electron. A positive imbalance makes Vzz more positive, but uneven p orbitals, which aren't counted, often outweigh it.", "The isomer shift is against Ir metal, from the density at the nucleus by a straight line that is fitted to the measured shifts of 7 sites. So few sites make the known error itself unsure, and five of them are complex ions, which we calculated in salts of our own choice.", "The remaining notes are on the crystal's structure and ground state.", "Spin–orbit coupling takes the ground state's density of states at the Fermi level from 0.34 to 0.44 per eV per atom."]}, "run_times": {"this_property": ["r²SCAN single point with electric field gradients (4 atoms, 15,680 k-points): 3.1 min on 4 vCPUs (Intel Xeon).", "r²SCAN single point with electric field gradients on a coarser k-mesh as a check (4 atoms, 5,600 k-points): 2.6 min on 4 vCPUs (Intel Xeon).", "r²SCAN single point (4 atoms, 3,125 k-points): 30 s on 4 vCPUs (AMD EPYC).", "Together these used 25 vCPU-minutes."]}}